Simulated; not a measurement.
{"subject": "Diffusion of one Mn adatom at a B step (with a triangular microfacet) of Hf(0001)", "series": ["Adatoms at a B step (with a triangular microfacet) of Hf(0001), in which the adatom changes", "Mn adatoms at a B step (with a triangular microfacet) of metals' close-packed faces, in which the substrate's metal changes"], "substrate": "The cell has Hf₁₀₈ and one adatom, in 9.48 × 22.45 Å at 90°, and is 26.1 Å high. It was cut from the hcp crystal (a = 3.160 Å in PBEsol, and r²SCAN+rVV10's c/a of 1.577), with close-packed rows along x, and its lowest 54 atoms are held. The slab is the vicinal (1 0 -1 8) face, whose straight steps have no kinks and lie only four or five rows apart. The clean slab was relaxed in each semilocal method, also from one random shake, which found nothing lower by over 0.02 eV. No other reconstruction was tried, whatever the real face does.", "method": {"PBEsol": "Plane-wave PAW in the DFT code, with a cutoff of 420 eV (the middle of a smooth one), 4 × 2 k-points shifted off Γ, Gaussian smearing of 0.15 eV extrapolated to zero, and a dipole correction. Spin is collinear, with a free moment. Each site and saddle is converged to 0.03 eV/Å on DFT's own forces, and each saddle's DFT curvature along its path is negative or nearly zero, unless a doubt says otherwise. Forces had an SCF tolerance of 1e-6 eV an atom, which is looser than the default. Each energy had the default, and the program's search for lower electronic states. In a magnetic slab that search keeps the order of the slab's moments.", "r²SCAN+rVV10": "Converged in the same way at its own lattice constant (+0.8%), with a cutoff of 510 eV. PBEsol's points didn't give its barriers, so it had a search of its own, from those paths.", "RPBE": "Converged in the same way at its own lattice constant (+2.3%), with a cutoff of 420 eV. PBEsol's points didn't give its barriers, so it had a search of its own, from those paths.", "search": "The learned potential PET-OMat-S v1.0.0, corrected to this case's 223 PBEsol points, proposed the structures. From 23 unlike places it found 11 sites and traced 7 paths between sites, and 3 exchanges with one surface atom, of which DFT followed the lowest if it came within about 0.6 eV of the hops. Every energy here is DFT's, but which sites a saddle joins, and the stability of each point in other directions, rest on that corrected potential.", "left_out": "The energies have no zero-point or thermal part, and no spin–orbit coupling. The cell is neutral, and the surface has no defects but those named."}, "known_errors": ["Against 5 measured barriers along steps, r²SCAN+rVV10's median error is 35% (0.27 eV), and against 10 measured Ehrlich–Schwoebel barriers it is 0.15 eV (120% of their mean size), with 0.68 eV the worst. PBEsol's are 39% and 136%, and RPBE's 30% and 98%. Always guessing the median measured value would err by 18% and 0.05 eV (44%), so both miss our marks. It was noticed afterwards that one measured descent probably counts from a trap at the step's brink. Counted so, r²SCAN+rVV10's median error falls to 0.10 eV (85%), which still misses. Real steps have kinks, at which descent can be easier. On flat faces, mostly of metals, r²SCAN+rVV10's barriers have a median error of 26% against 87 measurements, which misses our mark of 20%.", "Against 26 measured adsorption energies of metal atoms, nearly all on metals, r²SCAN+rVV10's median error is 26% (0.53 eV; always guessing the measured median gives 15%), and it binds too strongly in 21. That misses our mark of 10%.", "A harder search from other starts, begun on another potential, was made for 7 random cases of this sort (1 slower one had not ended, and may do worse). It changed none of 27 barriers by over 0.03 eV, and 1 more had a value in only one of the searches. Rearranged structures are only met by chance, and it met one over 0.1 eV below the usual search's lowest in none of those cases.", "In 4 random cases at steps, one more layer with a finer k-mesh and more vacuum changed barriers by a mean of 0.02 eV (4% of their mean size) and at most 0.05 eV, and adsorption energies by a mean of 0.01 eV (1% or less of their mean size) and at most 0.01 eV. It changed one case's Ehrlich–Schwoebel barriers by more, from +0.09 to -0.06 eV by a hop, and from -0.07 to -0.16 by exchange. Wider terraces weren't tried. "], "meanings": "An adsorption energy is from the clean slab and the free atom, and is negative where the atom binds. The terrace's hop runs along the step, between the first and second rows behind the edge's own. A barrier for descending counts from the lowest site at the brink, or from the terrace's if the brink has none. An Ehrlich–Schwoebel barrier is the descent's saddle less that of the terrace's hop. In an exchange the adatom takes the place of an atom of the edge, and pushes it out to the step's foot. Exchange on the terrace and along the foot isn't covered, though on some (100) faces it is the terrace's easier move.", "doubts": ["Some of these results are doubtful; see the notes after them."], "energies_eV": {"barrier for hopping on the terrace": {"PBEsol": 0.062, "RPBE": 0.093}, "barrier for hopping along the step's foot": {"PBEsol": 0.047, "r²SCAN+rVV10": 0.263, "RPBE": 0.139}, "barrier for descending by a hop": {"PBEsol": 1.012, "r²SCAN+rVV10": 1.003, "RPBE": 0.876}, "Ehrlich–Schwoebel barrier, by a hop": {"PBEsol": 0.991, "RPBE": 0.864}, "barrier for descending by exchange": {"PBEsol": 0.316, "r²SCAN+rVV10": 0.634, "RPBE": 0.579}, "Ehrlich–Schwoebel barrier, by exchange": {"PBEsol": 0.294, "RPBE": 0.567}, "energy at the step's foot, from the terrace": {"PBEsol": -0.706, "r²SCAN+rVV10": -0.497, "RPBE": -0.451}, "adsorption energy at the step's foot": {"PBEsol": -4.025, "r²SCAN+rVV10": -3.629, "RPBE": -3.139}}, "not_found": ["r²SCAN+rVV10 has no barrier for hopping on the terrace, as it didn't converge on a saddle at the top of the path."], "agreement_between_methods": ["The barrier for hopping along the step's foot spans 0.216 eV among these 3 methods, or 144% of their mean size.", "The adsorption energy at the step's foot spans 0.886 eV among these 3 methods, or 25% of their mean size.", "Of descent by a hop and descent by exchange, descent by exchange is lower in PBEsol, r²SCAN+rVV10 and RPBE.", "They agree on the sign of each energy that more than one of them gives."], "rates_per_second": {"about": "At 25, 100, 250 and 400 °C, for crossing one copy of that saddle from the site that its barrier counts from, by transition-state theory with no tunnelling or recrossing. Every method takes PBEsol's prefactors, which treat the adatom alone, on a held slab, as a quantum harmonic oscillator. The prefactors haven't been checked against measurements, and an error of 0.1 eV in a barrier changes a rate 49-fold at 25 °C and 5.6-fold at 400 °C.", "hopping on the terrace": {"prefactor": "1.8e12, 1.8e12, 1.8e12, 1.8e12 (from vibrations of 2.2, 2.3 and 4.7 THz at the site, and 3.2 and 4.3 THz across the saddle)", "note": "The barrier is under 3 kT from 25 °C in PBEsol, and from 100 °C in RPBE. The motion is then no longer by separate hops, and the rate is only a scale.", "PBEsol": "1.6e11, 2.6e11, 4.4e11, 6.0e11", "RPBE": "4.7e10, 9.8e10, 2.2e11, 3.5e11", "fastest_over_slowest": "3.3, 2.6, 2, 1.7"}, "hopping along the step's foot": {"prefactor": "3.1e12, 3.1e12, 3.1e12, 3.1e12 (from vibrations of 2.3, 4.1 and 5.5 THz at the site, and 3.7 and 4.5 THz across the saddle)", "note": "The barrier is under 3 kT from 25 °C in PBEsol, and from 400 °C in RPBE. The motion is then no longer by separate hops, and the rate is only a scale.", "PBEsol": "5.0e11, 7.2e11, 1.1e12, 1.4e12", "r²SCAN+rVV10": "1.1e8, 8.7e8, 9.0e9, 3.3e10", "RPBE": "1.4e10, 4.1e10, 1.4e11, 2.8e11", "fastest_over_slowest": "4.5e3, 8.3e2, 1.2e2, 41"}, "descending by a hop": {"prefactor": "2.1e12, 2.1e12, 2.1e12, 2.1e12 (from vibrations of 1.9, 3.1 and 4.1 THz at the site, and 2.8 and 4.2 THz across the saddle)", "PBEsol": "1.7e-5, 4.6e-2, 3.8e2, 5.7e4", "r²SCAN+rVV10": "2.4e-5, 6.1e-2, 4.7e2, 6.6e4", "RPBE": "3.3e-3, 3.2e0, 7.8e3, 5.9e5", "fastest_over_slowest": "2.0e2, 69, 20, 10"}, "descending by exchange": {"prefactor": "1.8e12, 1.8e12, 1.8e12, 1.8e12 (assumed to be that for hopping on the terrace, so these rates may be tenfold off or more)", "PBEsol": "8.0e6, 9.5e7, 1.6e9, 7.6e9", "r²SCAN+rVV10": "3.4e1, 4.8e3, 1.4e6, 3.1e7", "RPBE": "2.9e2, 2.7e4, 4.6e6, 8.1e7", "fastest_over_slowest": "2.4e5, 2.0e4, 1.2e3, 2.4e2"}}, "sites_and_saddles_in_PBEsol": {"terrace site": {"nearest_neighbours_A": "2 Hf at 2.74, 1 Hf at 2.75", "distance_beyond_the_edge's_row_A": -4.43, "height_over_the_edge's_row_A": 2.12, "most_displaced_atom_of_the_slab": "Hf, by 0.09 Å", "adatom's_Hirshfeld_moment_muB": 3.98, "cell's_moment_muB": 3.11, "change_in_the_work_function_eV": -0.11, "atoms_around_the_adatom_A": "Mn 0.00 0.00 0.00; Hf -0.01 2.19 -1.64; Hf 1.54 -0.50 -2.21; Hf -1.55 -0.50 -2.21; Hf 3.15 2.19 -1.55; Hf -3.16 2.19 -1.55"}, "saddle on the terrace": {"energy_over_the_terrace_site_eV": 0.062, "nearest_neighbours_A": "1 Hf at 2.61, 1 Hf at 2.62", "distance_beyond_the_edge's_row_A": -3.98, "height_over_the_edge's_row_A": 2.04, "most_displaced_atom_of_the_slab": "Hf, by 0.17 Å", "adatom's_Hirshfeld_moment_muB": 3.74, "cell's_moment_muB": 2.6, "change_in_the_work_function_eV": -0.11, "adatom's_rough_share_of_the_motion_along_the_path": 0.98, "atoms_around_the_adatom_A": "Mn 0.00 0.00 0.00; Hf -0.82 1.80 -1.70; Hf 0.81 -0.97 -2.29; Hf -2.25 -0.94 -2.10; Hf 2.29 1.68 -1.53; Hf -0.80 0.40 -4.38"}, "site at the brink": {"energy_over_the_terrace_site_eV": 0.04, "nearest_neighbours_A": "1 Hf at 2.55, 2 Hf at 2.68", "distance_beyond_the_edge's_row_A": -1.1, "height_over_the_edge's_row_A": 1.94, "most_displaced_atom_of_the_slab": "Hf, by 0.13 Å", "adatom's_Hirshfeld_moment_muB": 3.44, "cell's_moment_muB": 2.63, "change_in_the_work_function_eV": -0.05, "atoms_around_the_adatom_A": "Mn 0.00 0.00 0.00; Hf -0.01 -1.12 -2.28; Hf 1.51 1.52 -1.60; Hf -1.52 1.52 -1.60; Hf 3.11 -1.03 -2.07; Hf -3.13 -1.03 -2.08"}, "saddle of the descent by a hop": {"energy_over_the_terrace_site_eV": 1.053, "nearest_neighbours_A": "1 Hf at 2.68, 1 Hf at 2.69", "distance_beyond_the_edge's_row_A": 1.23, "height_over_the_edge's_row_A": 1.78, "most_displaced_atom_of_the_slab": "Hf, by 0.08 Å", "adatom's_Hirshfeld_moment_muB": 4.22, "cell's_moment_muB": 3.94, "change_in_the_work_function_eV": -0.03, "adatom's_rough_share_of_the_motion_along_the_path": 0.97, "atoms_around_the_adatom_A": "Mn 0.00 0.00 0.00; Hf 1.56 -0.80 -2.03; Hf -1.56 -0.80 -2.03; Hf 0.00 0.60 -4.15; Hf 0.00 -3.44 -2.50; Hf 1.58 3.23 -3.45; Hf -1.58 3.23 -3.46"}, "saddle of the descent by exchange": {"energy_over_the_terrace_site_eV": 0.356, "nearest_neighbours_A": "1 Hf at 2.28, 1 Hf at 2.38, 1 Hf at 2.70", "distance_beyond_the_edge's_row_A": -1.17, "height_over_the_edge's_row_A": 1.35, "most_displaced_atom_of_the_slab": "Hf, by 0.47 Å", "adatom's_Hirshfeld_moment_muB": 0.83, "cell's_moment_muB": 0.53, "change_in_the_work_function_eV": -0.01, "adatom's_rough_share_of_the_motion_along_the_path": 0.59, "atoms_around_the_adatom_A": "Mn 0.00 0.00 0.00; Hf -0.83 1.86 -1.04; Hf 1.02 -1.40 -1.63; Hf 2.14 1.29 -1.03; Hf -2.12 -1.03 -1.40; Hf -0.53 0.20 -3.67"}, "site at the step's foot": {"energy_over_the_terrace_site_eV": -0.706, "nearest_neighbours_A": "1 Hf at 2.35, 1 Hf at 2.48, 2 Hf at 2.61", "distance_beyond_the_edge's_row_A": 2.06, "height_over_the_edge's_row_A": -0.55, "most_displaced_atom_of_the_slab": "Hf, by 0.30 Å", "adatom's_Hirshfeld_moment_muB": 1.6, "cell's_moment_muB": 1.03, "change_in_the_work_function_eV": 0.02, "atoms_around_the_adatom_A": "Mn 0.00 0.00 0.00; Hf 0.00 -2.34 0.29; Hf 0.00 1.99 -1.48; Hf -1.54 -0.70 -1.98; Hf 1.55 -0.70 -1.98; Hf -3.13 -2.07 0.10; Hf 3.13 -2.07 0.10; Hf -3.12 1.86 -1.32; Hf 3.12 1.86 -1.32"}, "saddle along the step's foot": {"energy_over_the_terrace_site_eV": -0.659, "nearest_neighbours_A": "1 Hf at 2.49, 1 Hf at 2.58, 1 Hf at 2.64", "distance_beyond_the_edge's_row_A": 2.24, "height_over_the_edge's_row_A": -0.45, "most_displaced_atom_of_the_slab": "Hf, by 0.15 Å", "adatom's_Hirshfeld_moment_muB": 2.64, "cell's_moment_muB": 1.81, "change_in_the_work_function_eV": 0.04, "adatom's_rough_share_of_the_motion_along_the_path": 0.82, "atoms_around_the_adatom_A": "Mn 0.00 0.00 0.00; Hf -0.55 -0.91 -2.25; Hf 0.96 -2.40 0.02; Hf 1.02 1.84 -1.60; Hf -2.06 -2.18 -0.05; Hf -2.06 1.67 -1.46; Hf 2.55 -0.88 -2.03"}}, "clean_surface": {"work_function_eV": {"PBEsol": 4.03, "r²SCAN+rVV10": 4.02, "RPBE": 3.82}, "largest_Hirshfeld_moment_of_an_atom_muB": {"PBEsol": 0.0, "r²SCAN+rVV10": 0.84, "RPBE": 0.0}}, "free_atom": {"moment_muB": {"PBEsol": 5.0, "r²SCAN+rVV10": 5.0, "RPBE": 5.0}}, "notes_on_the_results": {"doubts": ["The methods give the adatom unlike spins at its lowest site, with 1.6 μB in PBEsol, 4.2 μB in r²SCAN+rVV10 and 3.9 μB in RPBE.", "The clean slab is magnetic in r²SCAN+rVV10 (up to 0.84 μB on an atom), but not in PBEsol and RPBE. That magnetism may be an error of the functional, which its values then carry."]}, "run_times": ["r²SCAN+rVV10 relaxation of a bulk metal in the DFT code (2 atoms): 16 s on 8 vCPUs (AMD EPYC).", "r²SCAN+rVV10 relaxation of a clean slab (108 atoms): 656 s on one H100.", "PBEsol relaxation of a bulk metal in the DFT code (2 atoms): 10 s on 8 vCPUs (AMD EPYC).", "PBEsol relaxation of a clean slab, 2 runs (108 atoms): 37 to 56 s each on one H100.", "search for sites and paths on the learned potential PET-OMat-S v1.0.0 (109 atoms): 627 s on 8 vCPUs (AMD EPYC).", "PBEsol single points that steer the search in the DFT code, 17 runs (109 atoms): 23 to 46 s each on one H100.", "search for sites and paths on the learned potential PET-OMat-S v1.0.0, corrected to the DFT points so far, 3 runs (109 atoms): 456 to 963 s each on 16 vCPUs (AMD EPYC, Intel Xeon).", "search for sites and paths on the learned potential PET-OMat-S v1.0.0, corrected to the DFT points so far, 43 runs (109 atoms): 281 to 1,551 s each on 8 vCPUs (AMD EPYC, Intel Xeon).", "PBEsol points that settle a minimum, and its search for lower states, in the DFT code, 9 runs (109 atoms): 76 to 225 s each on one H100.", "PBEsol points that settle a saddle, and its search for lower states, in the DFT code, 16 runs (109 atoms): 81 to 614 s each on one H100.", "PBEsol single point of a clean slab, with the search for lower states, in the DFT code (108 atoms): 53 s on one H100.", "PBEsol states of a free atom in the DFT code (1 atoms): 10 s on 8 vCPUs (AMD EPYC).", "PBEsol single points for the adatom's vibrations in the DFT code, 7 runs (109 atoms): 91 to 105 s each on one H100.", "r²SCAN+rVV10 single point of a clean slab, with the search for lower states, in the DFT code (108 atoms): 219 s on one H100.", "r²SCAN+rVV10 states of a free atom in the DFT code (1 atoms): 39 s on 8 vCPUs (AMD EPYC).", "r²SCAN+rVV10 points that settle a minimum, and its search for lower states, in the DFT code, 8 runs (109 atoms): 544 to 1,493 s each on one H100.", "r²SCAN+rVV10 points that settle a saddle, and its search for lower states, in the DFT code, 26 runs (109 atoms): 237 to 2,142 s each on one H100.", "r²SCAN+rVV10 single points that steer the search in the DFT code, 11 runs (109 atoms): 142 to 322 s each on one H100.", "RPBE relaxation of a bulk metal in the DFT code (2 atoms): 22 s on 8 vCPUs (AMD EPYC).", "RPBE relaxation of a clean slab, 2 runs (108 atoms): 85 to 247 s each on one H100.", "RPBE single point of a clean slab, with the search for lower states, in the DFT code (108 atoms): 235 s on one H100.", "RPBE states of a free atom in the DFT code (1 atoms): 13 s on 8 vCPUs (AMD EPYC).", "RPBE points that settle a minimum, and its search for lower states, in the DFT code, 17 runs (109 atoms): 136 to 389 s each on one H100.", "RPBE points that settle a saddle, and its search for lower states, in the DFT code, 15 runs (109 atoms): 96 to 1,335 s each on one H100.", "RPBE single points that steer the search in the DFT code, 7 runs (109 atoms): 39 to 83 s each on one H100."]}